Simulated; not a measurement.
{"material": "amorphous SiO₂/largely crystalline HfO₂ with an oxide layer of 75% Ge and 25% Al", "family": "dipole layers between amorphous silica and largely crystalline hafnia", "design": {"dopant": "Ge", "codopant": "Al", "share": 25}, "added_cations_1e14_per_cm2": {"Al": 1.81, "Ge": 5.44}, "method": "Learned potentials made this structure. NEP89 quenched the two films, and PET-MAD relaxed them, and then, with every mass set to 25 u, melted the middle of the stack at 5000 K, held it at 3200 K for 4.5 ps, cooled it to 1400 K in 9 ps and then to 100 K, and relaxed it. r²SCAN at 500 eV (PAW, Γ point, dipole correction) then relaxed it for up to 12 steps, towards 0.12 eV/Å. Atoms tagged 0 stayed where the potentials put them, and those tagged 2 moved as one body. The undoped stacks' and crystalline oxides' values were calculated beforehand in the DFT code, with the same PAW files. A threshold shift is the vacuum step of a blank, which is the same stack with a layer of HfO₂, less this stack's.", "check_against_measurements": "This method missed its check: for six elements, differences between mean shifts were 0.32 V off, where 0.25 was allowed and predicting no change gives 0.44. That supports a large change's direction, and not its size. The other quantities are unchecked. Measured with Al alone, in other stacks: +40 mV for each 10¹⁴/cm² (Suarez-Segovia et al., IEEE Electron Device Letters), and +0.12 V for 0.56 nm of its oxide (Zheng et al., IEEE Transactions on Electron Devices, 2022). No measured shift was compared for Ge.", "limits": "There is no silicon channel, gate metal or fixed charge, and the layer was put at the interface by hand. The potentials have no explicit long-range electrostatics. PET-MAD's energies favour large dipoles more than r²SCAN's do, so it probably exaggerates differences between layers. The slab's free faces can set its gap. The melt's height is fixed by an assumed volume for each oxide, which the added thickness mostly repeats.", "note": "This is one small glass. Its step scatters from glass to glass by 0.6 to 1.2 V, depending on the layer, so only the mean of many is a prediction. A state's shares are as the DFT code divides it among the atoms, and another division would give other shares.", "zero_of_the_shifts": "The blank only adds HfO₂ to HfO₂, which should shift nothing, yet its vacuum step lies 0.26 ± 0.05 V from that of the stack with no layer, for an unknown cause. So the zero of these shifts is unsure by about that much, and those from the blank were mostly more negative than the measured ones.", "threshold_shift_of_all_cells_V": {"mean": 0.017, "standard_error": 0.077, "cells": 126, "mean_from_the_stack_with_no_layer": 0.277}, "r2SCAN": {"vacuum_step_hafnia_less_silica_eV": -1.277, "slab_gap_eV": 4.012, "highest_filled_state_shares": {"O": 0.94, "Si": 0.0, "Hf": 0.05, "Ge": 0.0, "Al": 0.0}, "lowest_empty_state_shares": {"O": 0.59, "Si": 0.02, "Hf": 0.08, "Ge": 0.3, "Al": 0.02}, "threshold_shift_V": -0.342, "largest_force_left_eV_per_angstrom": 0.039, "dopants": {"Al": {"effective_coordination_number": 3.94, "oxygen_bond_angstrom": 1.778, "share_of_its_oxygens_on_Si": 0.12, "share_of_its_oxygens_on_Hf": 0.75}, "Ge": {"effective_coordination_number": 4.2, "oxygen_bond_angstrom": 1.781, "share_of_its_oxygens_on_Si": 0.27, "share_of_its_oxygens_on_Hf": 0.64}}, "Si_O_Si_bridges": 43, "oxygens_on_one_Si": 10, "O_O_bonds": 0}, "structure_from_the_learned_potentials": {"cell_angstrom": [10.5, 10.5, 29.0], "elements": "O O O O O O Si Si O Si Si O Si Si O O O Si O O O O O Si O Si O O O O O O Si O O Si Si Si O Si O O O O Si O O O Si O O Si Si Si O Si O O O Si O Si O O O Si O O O Si O O O Hf O Hf O O Hf O O O O O Hf Hf O O O O O O Hf O Hf O O O O Hf O O O O O O Hf Hf Hf Hf O O Hf O O O Hf Hf O O O Hf O O O Hf Hf Hf O Hf O O O Hf Hf O O Hf O O O O O Hf Ge Al O Ge Ge Ge Ge O O O O Al O O O O O O O Ge O O O", "tags": "01001011010111000000111110000110010111011001010100001110001000111111111121122112221212221211211211112221111212112222212221212222212112111211211111111111111111111111111", "positions_angstrom": [[6.141, 8.973, 7.372], [10.269, 3.818, 13.422], [9.391, 1.949, 9.132], [10.166, 5.298, 6.326], [0.762, 7.691, 9.983], [6.963, 2.756, 8.485], [8.341, 3.203, 9.25], [1.244, 9.688, 13.074], [1.742, 6.793, 5.554], [4.94, 8.884, 10.446], [8.683, 5.002, 6.932], [9.121, 0.394, 11.195], [6.502, 3.886, 11.324], [3.336, 0.753, 11.707], [5.403, 3.307, 6.527], [3.148, 7.397, 7.731], [1.824, 9.548, 8.055], [3.17, 6.574, 6.326], [3.683, 3.306, 8.505], [4.172, 9.455, 9.122], [6.559, 8.772, 10.758], [8.416, 1.667, 13.347], [6.773, 7.184, 12.839], [3.933, 3.185, 10.095], [4.495, 7.302, 10.385], [0.199, 6.823, 6.077], [8.494, 9.266, 6.648], [4.538, 7.1, 5.598], [6.724, 8.22, 5.077], [3.098, 1.875, 10.55], [5.159, 5.996, 15.014], [7.877, 6.436, 6.711], [0.592, 8.653, 8.642], [3.722, 4.779, 10.507], [10.077, 9.801, 9.126], [9.058, 0.423, 9.59], [0.112, 7.294, 11.432], [3.652, 9.133, 15.161], [7.638, 0.006, 8.887], [7.599, 8.248, 11.92], [2.315, 9.495, 14.285], [3.407, 5.007, 6.578], [8.854, 4.558, 8.506], [0.579, 5.834, 12.007], [5.357, 8.448, 6.015], [2.258, 3.859, 12.971], [4.016, 9.436, 6.357], [3.715, 1.593, 13.038], [8.147, 7.855, 5.866], [7.968, 3.675, 6.247], [6.979, 1.038, 6.539], [7.304, 10.127, 7.36], [2.892, 2.693, 13.943], [4.918, 5.787, 9.984], [7.994, 9.475, 12.95], [4.506, 4.257, 7.494], [0.11, 7.644, 7.478], [5.345, 5.358, 8.407], [4.978, 4.436, 18.716], [3.329, 9.028, 7.806], [9.567, 7.525, 5.098], [6.842, 2.643, 6.875], [7.984, 3.445, 10.812], [10.413, 0.019, 13.608], [4.389, 10.004, 11.519], [8.966, 0.269, 12.79], [5.434, 2.869, 10.627], [1.044, 0.852, 17.962], [8.976, 7.556, 11.362], [1.001, 4.866, 13.281], [0.706, 8.288, 12.563], [1.807, 1.894, 14.82], [10.264, 3.648, 23.921], [6.97, 9.41, 18.459], [3.057, 5.297, 20.085], [10.262, 10.339, 22.396], [5.012, 9.221, 22.108], [3.936, 3.422, 14.926], [5.178, 6.409, 19.747], [5.011, 6.499, 21.909], [5.013, 3.969, 22.099], [6.76, 3.65, 23.918], [3.525, 7.708, 19.984], [8.512, 9.224, 22.103], [4.986, 1.143, 19.779], [6.762, 5.088, 22.389], [10.264, 6.455, 23.861], [10.26, 1.206, 23.873], [1.727, 8.758, 18.646], [1.511, 9.219, 22.104], [10.214, 2.725, 19.951], [6.856, 5.394, 20.308], [1.511, 7.747, 23.493], [10.243, 7.966, 20.032], [0.623, 0.789, 15.986], [8.513, 3.974, 22.107], [10.35, 0.2, 20.234], [5.264, 6.956, 17.754], [10.142, 4.711, 16.469], [8.479, 1.599, 19.826], [5.02, 1.248, 21.912], [8.512, 6.501, 21.906], [3.259, 8.895, 23.923], [6.803, 0.1, 20.236], [8.01, 4.125, 14.77], [1.882, 0.045, 11.88], [5.868, 3.674, 14.782], [1.512, 2.5, 23.497], [8.463, 6.876, 19.835], [5.011, 7.748, 23.496], [8.304, 3.13, 18.346], [6.19, 1.776, 15.11], [10.264, 5.086, 22.39], [3.262, 6.452, 23.865], [1.516, 6.496, 21.907], [10.26, 8.896, 23.92], [3.262, 10.333, 22.395], [8.238, 5.459, 16.296], [6.761, 6.456, 23.864], [6.762, 8.897, 23.921], [8.513, 1.254, 21.912], [10.27, 9.459, 18.456], [1.514, 3.967, 22.103], [7.576, 7.134, 15.483], [3.263, 3.646, 23.92], [3.263, 5.085, 22.39], [8.511, 7.751, 23.491], [5.014, 2.502, 23.494], [3.264, 1.204, 23.864], [10.121, 4.316, 18.606], [1.508, 1.247, 21.914], [6.624, 7.87, 19.83], [3.236, 7.843, 16.085], [6.762, 10.339, 22.396], [1.415, 1.633, 19.757], [4.845, 9.926, 18.622], [0.95, 6.097, 18.058], [8.512, 2.501, 23.498], [6.527, 2.579, 19.921], [8.537, 5.663, 18.248], [6.766, 1.206, 23.872], [1.339, 5.684, 14.65], [8.544, 0.277, 18.369], [1.488, 6.979, 19.781], [4.22, 6.428, 16.495], [1.272, 5.488, 16.39], [1.562, 3.495, 18.382], [9.174, 2.884, 14.36], [6.199, 7.392, 14.451], [3.2, 4.091, 18.779], [6.488, 3.417, 18.308], [5.018, 8.7, 14.364], [6.58, 9.84, 16.552], [0.005, 9.508, 16.457], [6.544, 4.345, 16.747], [3.327, 9.228, 19.173], [3.099, 0.121, 20.27], [3.948, 0.027, 15.965], [6.275, 5.402, 10.776], [10.245, 5.421, 20.269], [3.05, 5.175, 16.968], [5.552, 1.834, 17.756], [9.616, 1.994, 15.782], [5.568, 0.701, 16.291], [6.217, 3.858, 12.887], [3.406, 2.496, 19.62], [8.577, 8.248, 18.235]]}, "structure_after_r2SCAN": {"cell_angstrom": [10.5, 10.5, 29.0], "elements": "O O O O O O Si Si O Si Si O Si Si O O O Si O O O O O Si O Si O O O O O O Si O O Si Si Si O Si O O O O Si O O O Si O O Si Si Si O Si O O O Si O Si O O O Si O O O Si O O O Hf O Hf O O Hf O O O O O Hf Hf O O O O O O Hf O Hf O O O O Hf O O O O O O Hf Hf Hf Hf O O Hf O O O Hf Hf O O O Hf O O O Hf Hf Hf O Hf O O O Hf Hf O O Hf O O O O O Hf Ge Al O Ge Ge Ge Ge O O O O Al O O O O O O O Ge O O O", "tags": "01001011010111000000111110000110010111011001010100001110001000111111111121122112221212221211211211112221111212112222212221212222212112111211211111111111111111111111111", "positions_angstrom": [[6.141, 8.973, 7.372], [10.029, 3.876, 13.392], [9.391, 1.949, 9.132], [10.166, 5.298, 6.326], [0.698, 7.693, 9.989], [6.963, 2.756, 8.485], [8.338, 3.202, 9.254], [1.065, 9.746, 13.043], [1.742, 6.793, 5.554], [4.862, 8.887, 10.474], [8.683, 5.002, 6.932], [9.049, 0.391, 11.189], [6.464, 3.88, 11.314], [3.209, 0.756, 11.708], [5.403, 3.307, 6.527], [3.148, 7.397, 7.731], [1.824, 9.548, 8.055], [3.17, 6.574, 6.326], [3.683, 3.306, 8.505], [4.172, 9.455, 9.122], [6.474, 8.823, 10.767], [8.22, 1.706, 13.305], [6.6, 7.246, 12.844], [3.91, 3.173, 10.093], [4.453, 7.295, 10.395], [0.199, 6.823, 6.077], [8.494, 9.266, 6.648], [4.538, 7.1, 5.598], [6.724, 8.22, 5.077], [3.054, 1.874, 10.536], [4.912, 6.081, 14.966], [7.877, 6.436, 6.711], [0.592, 8.653, 8.642], [3.712, 4.765, 10.512], [10.077, 9.801, 9.126], [9.053, 0.422, 9.585], [-0.017, 7.325, 11.418], [3.431, 9.208, 15.15], [7.638, 0.006, 8.887], [7.484, 8.275, 11.934], [2.101, 9.572, 14.277], [3.407, 5.007, 6.578], [8.854, 4.558, 8.506], [0.42, 5.869, 11.999], [5.357, 8.448, 6.015], [2.027, 3.864, 12.931], [4.016, 9.436, 6.357], [3.524, 1.61, 13.048], [8.147, 7.855, 5.866], [7.968, 3.675, 6.247], [6.979, 1.038, 6.539], [7.304, 10.127, 7.36], [2.68, 2.728, 13.919], [4.896, 5.786, 9.986], [7.876, 9.503, 12.954], [4.506, 4.257, 7.494], [0.11, 7.644, 7.478], [5.345, 5.358, 8.407], [4.677, 4.576, 18.706], [3.329, 9.028, 7.806], [9.567, 7.525, 5.098], [6.842, 2.643, 6.875], [7.954, 3.445, 10.81], [10.255, 0.087, 13.592], [4.25, 9.992, 11.534], [8.813, 0.316, 12.776], [5.412, 2.85, 10.607], [0.739, 0.988, 17.95], [8.846, 7.577, 11.351], [0.794, 4.888, 13.272], [0.542, 8.338, 12.544], [1.595, 1.955, 14.81], [9.932, 3.827, 23.916], [6.655, 9.552, 18.468], [2.738, 5.436, 20.074], [9.93, 10.517, 22.391], [4.68, 9.399, 22.103], [3.716, 3.499, 14.877], [4.862, 6.557, 19.732], [4.68, 6.677, 21.904], [4.681, 4.148, 22.094], [6.428, 3.828, 23.914], [3.213, 7.848, 19.965], [8.18, 9.402, 22.098], [4.667, 1.286, 19.777], [6.43, 5.266, 22.384], [9.933, 6.633, 23.856], [9.928, 1.384, 23.868], [1.411, 8.907, 18.654], [1.179, 9.398, 22.099], [9.896, 2.873, 19.946], [6.539, 5.545, 20.297], [1.179, 7.925, 23.488], [9.926, 8.113, 20.022], [0.4, 0.839, 15.964], [8.181, 4.152, 22.102], [10.021, 0.362, 20.229], [4.976, 7.068, 17.731], [9.876, 4.801, 16.468], [8.162, 1.748, 19.817], [4.688, 1.426, 21.907], [8.18, 6.68, 21.901], [2.927, 9.073, 23.918], [6.484, 0.254, 20.237], [7.792, 4.174, 14.79], [1.74, 0.071, 11.843], [5.644, 3.749, 14.741], [1.18, 2.678, 23.492], [8.148, 7.018, 19.821], [4.68, 7.926, 23.491], [7.992, 3.28, 18.333], [5.954, 1.861, 15.1], [9.932, 5.264, 22.385], [2.931, 6.631, 23.86], [1.185, 6.675, 21.902], [9.928, 9.075, 23.915], [2.93, 10.512, 22.39], [7.972, 5.539, 16.289], [6.43, 6.634, 23.859], [6.431, 9.076, 23.916], [8.181, 1.432, 21.907], [9.945, 9.597, 18.449], [1.182, 4.145, 22.098], [7.323, 7.225, 15.496], [2.932, 3.825, 23.915], [2.931, 5.263, 22.385], [8.179, 7.93, 23.486], [4.682, 2.68, 23.489], [2.933, 1.383, 23.859], [9.819, 4.455, 18.61], [1.176, 1.425, 21.91], [6.299, 8.012, 19.823], [2.99, 7.913, 16.043], [6.43, 10.518, 22.392], [1.096, 1.783, 19.742], [4.528, 10.064, 18.633], [0.675, 6.228, 18.038], [8.181, 2.679, 23.493], [6.206, 2.718, 19.906], [8.253, 5.808, 18.226], [6.435, 1.385, 23.867], [1.119, 5.698, 14.646], [8.224, 0.427, 18.362], [1.172, 7.128, 19.77], [3.969, 6.498, 16.46], [1.002, 5.565, 16.389], [1.255, 3.631, 18.388], [8.944, 2.937, 14.333], [5.972, 7.479, 14.437], [2.899, 4.23, 18.766], [6.169, 3.547, 18.288], [4.795, 8.784, 14.346], [6.289, 9.946, 16.554], [-0.286, 9.592, 16.457], [6.246, 4.453, 16.713], [3.008, 9.373, 19.175], [2.771, 0.268, 20.266], [3.69, 0.109, 15.952], [6.253, 5.403, 10.777], [9.929, 5.579, 20.262], [2.782, 5.261, 16.954], [5.245, 1.952, 17.74], [9.397, 2.043, 15.745], [5.292, 0.816, 16.287], [6.118, 3.858, 12.865], [3.1, 2.638, 19.604], [8.254, 8.393, 18.244]]}, "run_times": ["melt and quench of 2 cells with the learned potential PET-MAD, 64 runs (167 atoms): 1,915 to 5,042 s each on 4 vCPUs (AMD EPYC, Intel Xeon).", "r²SCAN relaxation, 128 runs (167 atoms): 102 to 1,306 s each on 16 vCPUs (AMD EPYC, Intel Xeon).", "HSE06 single point, 4 runs (167 atoms): 376 to 426 s each on 16 vCPUs (AMD EPYC)."]}